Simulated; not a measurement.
{"formula": "Fe3Au4", "space_group": "I4/mmm", "property": "magnetocrystalline anisotropy and orbital moments", "method": {"name": "r²SCAN with spin–orbit coupling, in the projected form, by second variation, summed by tetrahedra", "program": "dft", "known_error": "On 20 ferromagnetic metals in our tests, given their measured structures and orders, it had the measured easy direction for 16 and the anisotropy constant within a factor of two for 10, but another order can reverse its sign. r²SCAN has no unique form for spins that can tilt. On 60 random magnets with small cells, in the DFT code but with smearing, older PAW data and coarser k-meshes, the spin–orbit part in its multicollinear form, which we trust less, differed from the projected form's by a median of 21%, and had the other sign for 6. In the projected form, second variation came within 10% of self-consistent runs for 56 of the 58 of those that had both."}, "notes": ["The anisotropy field is 2K/M, the magnetic hardness is √(K/μ₀M²), and the bound on the energy product is for a coercivity as large as that field.", "With so heavy an element, second variation can be a third off a self-consistent result.", "The anisotropy is for 0 K, and includes the dipolar energy. We haven't tested the orbital moments against measurements.", "An element's sites are numbered as they come in the structure.", "The remaining notes are on the crystal's structure and ground state.", "r²SCAN puts the magnetic metals Cr, Fe and Co too low in energy beside many of their compounds, so one that has been made can seem unstable, most of all where that element is among its competing phases.", "r²SCAN can give a metal moments that are too large, or that the real one lacks, and can choose the wrong order."], "structure": {"cell": {"a": 2.932, "c": 25.056}, "sites": [["Fe", "2a", 0, 0, 0], ["Fe", "4e", 0, 0, 0.2767], ["Au", "4e", 0, 0, 0.1546], ["Au", "4e", 0, 0, 0.4298]], "relaxed_in": "r²SCAN", "starting_structure": "a calculated one from the Alexandria database"}, "values": {"anisotropy_constant_MJ_per_m3": 1.48, "anisotropy_energy_meV_per_magnetic_atom": 0.33, "easy_axis": "c", "direction_is_clear_of_the_k_point_error": true, "anisotropy_field_T": 3.7, "magnetic_hardness_parameter": 1.37, "bound_on_the_energy_product_kJ_per_m3": 198, "spin_magnetisation_T": 1.0, "orbital_moments_μB": {"spins along c": {"Fe1": 0.03, "Fe2": 0.05, "Au1": 0.023, "Au2": 0.02}, "spins along a": {"Fe1": 0.012, "Fe2": 0.029, "Au1": 0.028, "Au2": 0.028}}}, "ground_state": {"method": "r²SCAN", "program": "dft", "energy_above_hull_meV_per_atom": 59, "magnetic_order": "ferromagnetic"}, "notes_on_the_results": {"notes": ["Spin–orbit coupling is added to the collinear state by second variation. In r²SCAN the spin moments within atomic spheres are Fe1 3.29, Fe2 3.01, Au1 0.05, Au2 0.04 μB.", "The easy axis is c. Spins at right angles to it, along a, cost 0.332 meV per magnetic atom more, so K = 1.48 MJ/m³, to within about 0.10 from the k-points and how they are summed.", "In meV per magnetic atom, the energy along a less that along c is made of +0.391 from spin–orbit coupling in second variation with smearing, +0.027 from removing the smearing and −0.087 from the dipolar fields between the atoms (without a sample's shape). Half the change in each element's spin–orbit energy is Fe +0.364, Au +0.019. That splits what two elements cause together equally between them, and would add up to the first part if second order were exact.", "Orbital moments are means over a site's atoms, projected on orthogonalised (Löwdin) atomic orbitals, in second variation, and positive where parallel to the atom's spin.", "The dipolar part is summed over the spin density of the run without spin–orbit coupling. It leaves out each atom's field on itself, taking an atom to be all the points that lie nearest to it. With touching spheres as the atoms, it would be −0.08 meV per magnetic atom, in place of −0.09.", "In its projected form, r²SCAN sees the spin density only along the direction that is being tested, so a tilt of the spins away from that direction has no exchange field.", "The finest k-mesh has 10,584 points. The directions' energies are summed on it by tetrahedra, which have no smearing but converge more slowly with the k-mesh. The density, the spin and orbital moments and the elements' shares have a Gaussian smearing of 0.1 eV. The PAW data and the cutoff, of 561 eV, are the defaults of the DFT code."]}, "run_times": {"this_property": ["r²SCAN single point (7 atoms, 392 k-points, spin-polarised): 28 s on 4 vCPUs (Intel Xeon).", "NumPy and SciPy, dipolar sum over the spin density: 6 s on 4 vCPUs (Intel Xeon).", "r²SCAN single point with force-theorem magnetic anisotropy, continued from the converged state, 3 runs (7 atoms, 392 k-points, spin-polarised): from 72 s to 6.9 min (10,584-point k-mesh for the non-self-consistent bands) on 4 vCPUs (Intel Xeon), summing to 11 min.", "Together these used 48 vCPU-minutes."]}}